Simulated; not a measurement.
{"formula": "Ba2InGaO5", "space_group": "Cmc2_1", "property": "relaxed structure and formation energy", "method": {"name": "r²SCAN", "program": "dft", "known_error": "On oxides and halides in our tests, it missed measured formation enthalpies by 0.07 eV per atom and volumes by 1% on average. Its competing phases and elements may have used any of our builds. Put on one zero, their energies agreed within 0.13 meV per atom in nine of ten, but about one magnetic run in fifty ended in another state."}, "notes": ["A learned potential took the relaxation's first steps, and DFT finished it. No distortion of lower symmetry was looked for, except any that an order of spins or orbitals brings, so the crystal may be unstable against one.", "The hull is built from a list of measured and predicted phases of these elements, in the same method. Most of those were relaxed by a learned potential and then loosely by DFT, which in a few left the potential's cell as it was.", "A label such as Ba1 counts that element's sites, in the structure's order.", "The formation energy is relative to bcc Ba, tetragonal In, α-Ga and O₂ molecules.", "The gap in r²SCAN is typically 20 to 30% too narrow, by our tests."], "values": {"formation_energy_eV_per_atom": -2.382, "energy_above_hull_meV_per_atom": 90, "cohesive_energy_eV_per_atom": 5.0, "band_gap_eV": 2.76, "gap_is_direct": true, "least_direct_gap_eV": 2.76, "density_g_per_cm3": 6.25, "volume_Å3_per_atom": 15.91, "magnetic_order": "none", "dimensions_of_bonding": 3, "is_polar": true, "nearest_neighbours_Å": {"Ga–O": 1.81, "In–O": 2.1, "Ba–O": 2.65}, "neighbours": {"Ba1": "8 O at 2.65 to 3.16 Å", "Ba2": "9 O (7 at 2.66 to 2.98 and 2 at 3.51 to 3.62 Å), 2 Ba at 3.41 Å and 1 In at 3.42 Å", "In": "6 O at 2.10 to 2.41 Å [InO₆ octahedron, uneven bonds, angles 76 to 102°]", "Ga": "4 O (1 at 1.81, 1 at 1.90 and 2 at 1.92 Å) [GaO₄, with angles of 99, 104, 113 and 125°]", "O1": "2 Ga at 1.92 Å (125° apart), 1 In at 2.41 Å and 3 Ba (1 at 3.02, 1 at 3.51 and 1 at 3.62 Å)", "O2": "2 In at 2.19 Å (102° apart) and 3 Ba (1 at 2.74 and 2 at 2.75 Å)", "O3": "1 Ga at 1.90 Å, 2 In at 2.28 Å and 3 Ba (1 at 2.98 and 2 at 3.16 Å)", "O4": "1 In at 2.10 Å and 4 Ba (2 at 2.65 and 2 at 2.70 Å)", "O5": "1 Ga at 1.81 Å and 4 Ba (2 at 2.66 and 2 at 2.73 Å)"}, "shortest_distances_of_other_pairs_Å": {"In–Ga": 3.05, "In–In": 3.41, "Ga–Ga": 3.41, "Ba–Ga": 3.48}, "lowest_mixture_of_other_formulas": [{"formula": "Ba4Ga2O7", "space_group": "P2_1/c", "share_of_atoms": 0.433, "formation_energy_eV_per_atom": -2.658, "structure_is_from": "the Materials Project"}, {"formula": "BaIn2O4", "space_group": "P2_1/m", "share_of_atoms": 0.389, "formation_energy_eV_per_atom": -2.17, "structure_is_from": "OQMD"}, {"formula": "Ba3Ga4O9", "space_group": "P-1", "share_of_atoms": 0.178, "formation_energy_eV_per_atom": -2.528, "structure_is_from": "the Materials Project"}], "energy_above_that_mixture_meV_per_atom": 63}, "structure": {"cell": {"a": 3.409, "b": 15.148, "c": 11.095}, "sites": [["Ba", "4a", 0, 0.1105, 0], ["Ba", "4a", 0, 0.134, 0.3605], ["In", "4a", 0, 0.2115, 0.6504], ["Ga", "4a", 0, 0.4431, 0.2369], ["O", "4a", 0, 0.0524, 0.6568], ["O", "4a", 0, 0.2906, 0.0259], ["O", "4a", 0, 0.3217, 0.2791], ["O", "4a", 0, 0.3488, 0.6738], ["O", "4a", 0, 0.4998, 0.3803]], "relaxed_in": "r²SCAN", "before_relaxation": {"source": "a calculated one from the Alexandria database", "space_group": "Cmc2_1", "cell": {"a": 3.464, "b": 15.345, "c": 11.258}, "sites": [["Ba", "4a", 0, 0.1105, 0], ["Ba", "4a", 0, 0.134, 0.3585], ["In", "4a", 0, 0.2111, 0.6479], ["Ga", "4a", 0, 0.4421, 0.2377], ["O", "4a", 0, 0.0524, 0.6566], ["O", "4a", 0, 0.2904, 0.0228], ["O", "4a", 0, 0.3208, 0.2776], ["O", "4a", 0, 0.3484, 0.6724], ["O", "4a", 0, 0.4997, 0.3798]]}}, "notes_on_the_results": {"notes": ["Through its 8 O, Ba1 shares faces with 4 Ba, edges with 2 Ba, 3 In and 2 Ga, and corners with 4 Ba, 3 In and 2 Ga. Through its 9 O, Ba2 shares faces with 4 Ba and 1 In, edges with 2 Ba, 2 In and 2 Ga, and corners with 6 Ba, 3 In and 3 Ga. Through its 6 O, In shares a face with 1 Ba, edges with 5 Ba, 2 In and 2 Ga, and corners with 6 Ba. Through its 4 O, Ga shares edges with 4 Ba and 2 In, and corners with 5 Ba and 2 Ga (Ga–O–Ga 125°).", "The crystal lies 90 meV per atom above another structure of this formula, one from the Materials Project in space group Imma. That structure has a formation energy of −2.473 eV per atom and 15.7 Å³ per atom, and is listed with 18 atoms in its primitive cell. On its own mesh of k-points, that structure's gap is 2.1 eV in r²SCAN.", "No moments survive from a start with parallel spins.", "The band gap is direct, at Γ."]}, "run_times": {"relaxation_and_ground_state": ["The learned potential PET-MAD, first guess at the structure, which DFT may not use (18 atoms): 22 s on 4 vCPUs (AMD EPYC).", "r²SCAN single point, 2 runs (18 atoms): 23 s (40 k-points, spin-polarised) and 25 s (144 k-points) on 4 vCPUs (AMD EPYC).", "r²SCAN relaxation (18 atoms, 40 k-points, 6 steps): 33 s on 4 vCPUs (AMD EPYC).", "r²SCAN single point with band energies (18 atoms, 40 k-points, bands at 67 k-points): 14 s on 16 vCPUs (AMD EPYC).", "r²SCAN single point with band energies (18 atoms, 40 k-points, bands at 17 k-points): 15 s on 4 vCPUs (AMD EPYC).", "Together these used 12 vCPU-minutes."]}}